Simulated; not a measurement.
{"material": "amorphous Sn₆₁Ga₃₂Zn₇ oxide", "nominal_atomic_percent": {"Ga": 11.55, "O": 63.9, "Sn": 22.02, "Zn": 2.53}, "how_its_cells_were_made": "The learned potential PET-MAD-S 1.6 cooled 6 melts of about 101 atoms (starting temperature 3300 to 3800 K) at 72 to 84 K/ps, with its pressure corrected to DFT's, to 45% of their starting temperature, and then to 300 K in a few ps. VASP, in r²SCAN+rVV10 without spin, then relaxed each glass's atoms and volume at 0 K. Springs kept the hot anions from pairing. So fast a quench leaves more disorder than a real glass has, and the composition may really crystallise or unmix.", "cell": "Number 6 of 6. One cell's values scatter about the glass's.", "atoms_in_the_cell": {"Ga": 12, "O": 64, "Sn": 22, "Zn": 2}, "structure": {"method": "A learned potential's quench, last relaxed in r²SCAN+rVV10 by our DFT code.", "cubic_cell_side_angstrom": 10.703, "positions_angstrom": {"Ga": [[3.43, 10.54, 1.65], [7.11, 5.71, 7.45], [7.5, 6.03, 10.68], [2.35, 7.32, 1.48], [4.78, 2.41, 5.66], [9.72, 1.48, 8.78], [9.29, 8.55, 0.93], [2.01, 5.08, 9.7], [3.18, 8.23, 7.57], [6.3, 0.11, 4.71], [0.17, 7.87, 5.81], [7.63, 2.93, 10.13]], "O": [[10.5, 1.34, 4.0], [8.29, 1.18, 9.94], [2.33, 5.93, 5.16], [5.29, 10.67, 1.35], [5.15, 1.35, 3.93], [0.18, 5.56, 10.13], [8.76, 6.82, 1.28], [2.97, 1.69, 9.08], [2.37, 0.14, 3.37], [6.78, 9.62, 6.09], [9.64, 3.3, 9.27], [5.46, 0.6, 9.29], [7.44, 4.81, 3.18], [9.76, 8.98, 9.91], [10.42, 6.91, 7.41], [3.84, 8.6, 1.52], [6.23, 5.8, 5.78], [7.3, 9.47, 8.9], [10.5, 9.21, 4.42], [5.9, 2.68, 0.14], [0.63, 8.17, 1.23], [2.03, 8.01, 3.25], [4.02, 4.02, 4.95], [1.97, 8.32, 6.04], [8.12, 0.55, 4.34], [4.38, 3.53, 7.42], [1.99, 9.29, 8.56], [3.85, 10.11, 7.01], [5.56, 9.24, 3.86], [6.2, 5.55, 9.06], [1.51, 3.54, 0.26], [1.75, 10.52, 0.84], [8.18, 4.35, 0.45], [4.74, 8.33, 8.77], [7.57, 7.65, 3.63], [1.34, 4.41, 8.06], [8.52, 4.5, 7.02], [0.6, 0.76, 9.06], [9.05, 1.43, 7.0], [3.1, 1.72, 6.02], [4.95, 3.89, 2.41], [1.16, 3.65, 5.49], [7.64, 7.4, 6.94], [2.73, 6.71, 10.46], [6.53, 3.22, 5.15], [10.26, 4.77, 2.54], [8.55, 6.38, 9.15], [4.9, 6.74, 3.53], [9.79, 9.27, 6.83], [2.33, 5.58, 2.24], [5.88, 6.76, 0.62], [3.28, 6.2, 7.96], [10.13, 2.16, 1.2], [10.39, 6.41, 4.52], [7.37, 9.08, 1.05], [9.75, 10.09, 1.94], [6.02, 1.19, 6.53], [3.81, 4.38, 10.22], [0.9, 0.63, 6.16], [3.57, 1.85, 1.29], [7.39, 1.35, 1.69], [6.74, 3.04, 8.5], [1.91, 3.16, 3.08], [4.57, 7.82, 6.1]], "Sn": [[5.79, 8.2, 2.14], [6.44, 7.79, 5.31], [7.52, 2.67, 6.73], [8.85, 6.14, 3.2], [1.73, 1.79, 4.58], [5.5, 1.95, 2.03], [9.76, 0.08, 5.54], [10.08, 5.12, 8.27], [4.57, 6.52, 9.63], [8.89, 8.24, 8.27], [5.67, 10.01, 7.76], [9.11, 1.18, 2.57], [0.87, 9.62, 2.73], [3.3, 7.61, 4.65], [6.84, 10.63, 10.61], [4.72, 2.66, 9.19], [2.81, 4.57, 6.62], [1.11, 4.93, 3.88], [3.1, 3.82, 1.56], [2.23, 0.43, 7.67], [10.23, 4.05, 0.64], [5.69, 4.83, 4.1]], "Zn": [[0.97, 9.33, 10.12], [1.63, 1.57, 10.6]]}}, "density": {"method": "The volume that VASP's r²SCAN+rVV10 gave after the learned potential's quench.", "known_error": "It was 4% from the measured density (root mean square) in 45 oxide glasses and dense films.", "g_per_cm3": 6.23}, "thermal_conductivity": {"method": "Calculated by the harmonic theory of Allen and Feldman, in r²SCAN+rVV10 without spin, by our plane-wave PAW DFT code. That relaxed the cell's atoms again at its volume, to 0.003 eV/Å, and found its force constants by perturbation theory, at 500 eV and Γ. They were interpolated to 4×4×4 wavevectors, with the long-ranged forces of the Born charges. A mode's diffusivity sums its couplings to the others by the heat flux, and we gave that sum's delta function a Gaussian's standard deviation of 1.1 meV, which is four spacings of the lower half of the modes. The modes have Bose–Einstein statistics, and the structure is frozen at every temperature. Anharmonicity, the long free paths of sound waves, any electrons' heat and a film's interfaces are left out.", "known_error": "It usually reads low, and it failed its check on films. For about 55 bulk oxide glasses at room temperature, it gave a median 0.8 of the measured value, and 0.65 to 1.1 for eight in ten. About a quarter of those were measured as diffusivities, which we multiplied by our own heat capacities. For 19 oxide and nitride films the median was 0.8 too, but that range was 0.5 to 1.6, and it predicted the changes between one laboratory's films no better than assuming none. In–Zn and In–Ga–Zn oxides read 0.45 to 0.75, and no oxide of Hf or Zr could be checked. Other temperatures are nearly unchecked, and the cold values can be much lower still, as Si₃N₄'s was at 100 K.", "at_300_k_w_per_m_k": 0.86, "along_x_y_and_z_at_300_k_w_per_m_k": [0.922, 0.792, 0.866], "by_temperature_w_per_m_k": {"100 K": 0.451, "150 K": 0.612, "200 K": 0.725, "250 K": 0.804, "300 K": 0.86, "400 K": 0.93, "500 K": 0.969, "600 K": 0.992}}, "dielectric_response": {"method": "Perturbation theory in r²SCAN+rVV10 by our DFT code, on a shifted 2×2×2 mesh, with the ions' part from the harmonic modes at Γ. One soft mode can dominate that part in a cell.", "known_error": "These weren't themselves checked against measurements. In 356 oxide cells both constants were a median 2% above those of a method in VASP, whose static constant erred by about 25% against measured oxides. That one was 1.6 to 1.8 times too high for five of nine films with much La or Zr, and only 0.4 to 0.6 of the four highest measured constants, those of Nb₂O₅, SrTa₂O₆, LaLuO₃ and a bismuth borate.", "electronic_dielectric_constant": 4.11, "static_dielectric_constant": 13.8, "mean_born_charges_e": {"Ga": 3.12, "O": -2.07, "Sn": 4.11, "Zn": 2.29}}, "run_times": ["r²SCAN+rVV10 relaxation, perturbation theory with a field and Allen–Feldman sums in our DFT code (100 atoms): 560 s on 16 vCPUs (AMD EPYC)."]}